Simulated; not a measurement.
{"step": "CoH(PF3)4* → Co(PF3)4* + H*", "covered_by": "I*, 6 in the cell, or 3.8 a nm²", "face": "CoSi(100)", "about": "Part of a network of reactions for the thermal atomic layer deposition of CoSi on itself. The slab was cut from the crystal at rev-vdW-DF2's lattice (a = 4.419 Å), and is 7.5 Å thick, with its lowest 50% of atoms held and Co and Si outermost. In rev-vdW-DF2 it had the lowest surface energy, by only 1 to 3%, of 29 endings of 6 low-index faces that aren't polar, each in its smallest cell, at chemical potentials midway between those of the film's equilibria with its two neighbouring solids. In rev-vdW-DF2's tests of this slab with Cl, CO and an adatom, a finer k-mesh than the energies' moved an energy of adsorption by up to 0.008 eV (0.5%), a wider cell (where the site was the same) by 0.005 eV (0.3%), and more held layers by 0.01 eV (0.7%), where the percentages are of those energies' mean size. The clean slab has no moment in rev-vdW-DF2, but r²SCAN+rVV10 has a magnetic state that is 20 meV an atom lower, which isn't used.", "method": "Plane-wave PAW DFT in our DFT code. rev-vdW-DF2 made the structures and vibrations, from starts that learned potentials proposed, and r²SCAN+rVV10, optB88-vdW and RPBE are single points on those structures. optB88-vdW is close kin to rev-vdW-DF2, so their agreement shows little. RPBE has no dispersion, so it binds large fragments too weakly, to the slab and to each other. A star marks what is adsorbed. Energies are electronic, with no zero-point energy unless they say so. PET-MAD ran with D3 dispersion. The slab is Co64Si64, with its lowest 64 atoms held, in a cell of 1.56 nm² by 27.5 Å, with a dipole correction. Its k-mesh is 2×2 shifted for structures and 2×2 shifted for energies, which are extrapolated from a Gaussian smearing of 0.2 eV. Each energy had a search for lower electronic states. rev-vdW-DF2's also tested for a magnet, and the other methods have spin only where it found one. In a bond or a structure the slab's atoms are marked (s) and the layer's (l), and z is from the slab's highest atom under the layer alone. Atoms count as bonded within 1.22 times the sum of their covalent radii plus 0.1 Å, and hollows of different stacking aren't told apart. Wavenumbers are with the slab held still, so by the reduced mass the stretch of a bond to one of its atoms is too low, by up to about half where that atom is much the lighter. The layer is held still too, so the stretch of a heavy atom's bond to one of its light atoms can be several times too low. The layer's copies are spectators, and whatever the equation names is added to them. Every structure has that same count, which stay whole on the slab but are arranged anew, and its energy is taken against the layer alone, as its own search arranged it, which needn't be the lowest way. What is added can squeeze the spectators into the rest of a small cell, which can cost more than on a wide face at this coverage. Only a metal atom that is added, bare or in a complex, may bond to spectators, and not if one of its ligands is their like. Any other bond to one counts as another species, and so as another step. Whether such a layer would form, or last at a process's temperature, isn't tested here. Each reactant and product is at its lowest found, in a cell of its own with the whole layer. But CoH(PF3)4* was sought by landing the free molecule, so a lower form may lie behind a barrier. A path may pass through such a form, and the values still count from the given one.", "the_layer_alone_in_rev-vdW-DF2": {"copies_by_their_bonds": {"I to 1 Co and 1 Si": 6}}, "search": "The learned potential PET-MAD began 18 scans and 40 guesses with the bonds half made, tried tops in 64 further arrangements of the spectators, and refined the lowest. DFT tried 3 of its lowest paths, and a lower one may exist. Moves between sites, of the spectators too, are taken to be faster than the step.", "known_errors": ["Against 15 barriers of small molecules on Ru, Rh, Ir and NiAl, derived from measurements (three are those of functionals that match molecular beams, one of them RPBE), the mean absolute error was 0.41 eV (46% of the mean size) in rev-vdW-DF2, 0.50 (55%) in r²SCAN+rVV10, 0.35 (39%) in optB88-vdW and 0.16 (18%) in RPBE. On average rev-vdW-DF2 put the 7 from the gas 0.56 eV (77%) too low, the 5 splittings on the surface 0.29 eV (31%) too low and the 3 recombinations 0.28 eV (22%) too high. In rev-vdW-DF2, 29 differences between them of over 0.2 eV (0.87 on average) were 58% off, and 86% had the right sign. So rev-vdW-DF2 missed our pass mark (0.2 eV and 25%, with differences under 50% off and 85% right in sign). RPBE met it. Trends between faces are barely tested. No measured case had a halogen, a precursor or a large ligand, or was on Mo or a silicide.", "In all 26 whole reactions that were checked against tabulated enthalpies (of metal halides, carbonyls and RuO₄), all four methods put the way from the gaseous precursor to the film too far uphill, by a mean 1.6 to 1.9 eV a molecule (47% to 57% of the mean size). Their spread doesn't show this error, and how it's shared among the steps is unknown.", "That check is of clean faces. Among spectators only two values were checked, water's binding among O on Ru and CO's barrier to burning among O on Rh (with 0.44 of a layer, against the measured 0.5), and the mean absolute error was 0.18 eV (20% of the mean size) in rev-vdW-DF2, 0.33 (37%) in r²SCAN+rVV10, 0.18 (21%) in optB88-vdW and 0.27 (30%) in RPBE. These are too few for a pass.", "A lower arrangement may exist. A fragment that is no step's reactant has seldom had such a start.", "Of 161 random states and tops on covered faces, a search twice as long from another seed found one lower by over 0.1 eV for 29 (18%), by 1.12 eV at most, and only a higher one for 25. It found one for 1 of the 2 that had none.", "In 14 random cases with no spin in the narrower cells, VASP's r²SCAN+rVV10 gave the saddles' heights over their two ends within 0.008 eV of this program's on average (1.0% of their mean size), and 0.04 eV at worst."], "outcome": "The top is a saddle that was converged on DFT's forces, with a negative curvature along its mode. DFT relaxations from its two sides gave the structures before and after it. Those could stop at 0.05 eV/Å, so either may be a shelf and no true minimum.", "top_above_the_reactants_eV": {"covered": {"rev-vdW-DF2": 0.79, "r²SCAN+rVV10": 0.82, "optB88-vdW": 0.75, "RPBE": 1.39, "range": "0.64 eV, 68% of their mean size (0.07 eV without RPBE)"}, "clean": {"rev-vdW-DF2": 0.28, "r²SCAN+rVV10": 0.32, "optB88-vdW": 0.26, "RPBE": 0.27}}, "top_above_the_free_molecule_eV": {"covered": {"rev-vdW-DF2": 0.09, "r²SCAN+rVV10": -0.08, "optB88-vdW": -0.24, "RPBE": 1.83, "range": "2.07 eV, 370% of their mean size (0.33 eV without RPBE)", "signs": "differ"}, "clean": {"rev-vdW-DF2": -0.44, "r²SCAN+rVV10": -0.51, "optB88-vdW": -0.69, "RPBE": 0.86}}, "rise_of_the_top_from_the_clean_face_eV": {"rev-vdW-DF2": 0.53, "r²SCAN+rVV10": 0.43, "optB88-vdW": 0.45, "RPBE": 0.97, "range": "0.54 eV, 91% of their mean size (0.10 eV without RPBE)", "signs": "agree"}, "rates": {"about": "By transition-state theory, at kT/h over the highest in free energy of the top and the two sides, with no tunnelling, diffusion or count of equivalent paths. Where two fragments meet, a constant is per site, and is to be multiplied by both coverages. The adsorbate's atoms vibrate harmonically on a rigid slab, with imaginary modes and those under 50 cm⁻¹ raised to that, which understates the entropy of what is loosely bound. They leave out the layer's own vibrations and the entropy of its arrangements. The products apart have no energy here, so no rise to them is counted.", "°C": [200, 300, 400], "forward": {"rev-vdW-DF2_zero_point_change_to_the_top_eV": -0.13, "rev-vdW-DF2_prefactor_over_the_top_at_300_°C_per_s": "1.1e+12", "log10_rate_constant_per_s": {"rev-vdW-DF2": [4.9, 6.2, 7.2], "r²SCAN+rVV10": [4.6, 6.0, 6.9], "optB88-vdW": [5.4, 6.6, 7.4], "RPBE": [-1.4, 1.0, 2.7], "range": [6.8, 5.6, 4.7], "range_without_RPBE": [0.8, 0.6, 0.5]}}, "from_the_gas": {"about": "Of an ideal gas that is trapped at every collision, and then either leaves or takes this step, on 15 sites a nm². It assumes a free way to where the path begins, which may be a ready hole in the layer, so the real chance may be orders of magnitude lower.", "collisions_per_site_and_s_at_10_Pa": [4000.0, 3600.0, 3300.0], "log10_chance_per_collision_if_the_way_in_is_free": {"rev-vdW-DF2": [-6.1, -5.9, -5.7], "r²SCAN+rVV10": [-4.3, -4.4, -4.5], "optB88-vdW": [-2.6, -3.0, -3.3], "RPBE": [-24.6, -21.2, -18.8], "range": [22.0, 18.2, 15.5], "range_without_RPBE": [3.5, 2.9, 2.4]}}}, "in_rev-vdW-DF2": {"apart": {"CoH(PF3)4*": "no bond to the slab"}, "along_the_path": {"before": {"eV_against_the_top_on_the_structures_mesh": -0.75, "parting_Co1–H18_Å": 1.5, "bonded": "no bond to the slab"}, "top": {"eV_against_the_top_on_the_structures_mesh": 0.0, "parting_Co1–H18_Å": 2.17, "bonded": "H to 1 Si"}, "after": {"eV_against_the_top_on_the_structures_mesh": -0.15, "parting_Co1–H18_Å": 3.02, "bonded": "F to 1 Co (×2); H to 1 Si"}}, "at_the_top": {"bonds_to_the_slab_Å": {"H18–Si(s)": [1.73]}, "own_bonds_Å": {"Co1–P3": 2.05, "F2–P3": 1.63, "P3–F4": 1.58, "P3–F5": 1.58, "Co1–P7": 2.08, "F6–P7": 1.58, "P7–F8": 1.58, "P7–F9": 1.58, "Co1–P11": 2.07, "F10–P11": 1.58, "P11–F12": 1.58, "P11–F13": 1.58, "Co1–P15": 2.06, "F14–P15": 1.63, "P15–F16": 1.57, "P15–F17": 1.58}, "bader_charge_e": -0.7, "bader_charges_e": {"Co1": 0.0, "F2": -0.81, "P3": 2.27, "F4": -0.79, "F5": -0.81, "F6": -0.79, "P7": 2.36, "F8": -0.8, "F9": -0.79, "F10": -0.8, "P11": 2.33, "F12": -0.79, "F13": -0.8, "F14": -0.81, "P15": 2.27, "F16": -0.79, "F17": -0.81}, "work_function_eV": {"the_layer_alone": 5.19, "with_it": 5.45}, "wavenumbers_cm-1": "384i 21 26 29 32 40 46 53 63 67 72 78 94 100 108 136 167 176 186 204 210 216 216 222 232 330 339 341 343 348 350 357 368 381 391 421 487 493 495 503 608 657 668 713 788 791 795 803 812 817 822 828 845 869", "to_the_nearest_spectators_Å": ["F5–I(l) 3.43", "F8–I(l) 3.59", "F2–I(l) 3.61"], "structure_Å": "Co1 0.00 0.00 3.94; F2 2.50 -0.94 2.11; P3 1.45 -1.30 3.31; F4 2.57 -1.76 4.34; F5 1.08 -2.74 2.77; F6 1.60 0.47 6.61; P7 1.21 1.10 5.22; F8 2.68 1.50 4.77; F9 0.76 2.52 5.75; F10 -2.72 -0.85 5.36; P11 -1.21 -1.23 5.09; F12 -0.79 -1.45 6.60; F13 -1.43 -2.76 4.73; F14 -0.83 2.45 2.05; P15 -1.27 1.49 3.29; F16 -1.70 2.66 4.25; F17 -2.71 1.15 2.74; H18 -0.22 -0.26 1.79; Si(s) -0.02 -0.26 0.08; I(l) -0.85 -5.53 2.30; I(l) 2.45 4.11 2.33; I(l) 5.57 0.94 2.32"}}, "notes": ["The clean face's top is no saddle.", "In RPBE the reactant lies above the free molecule at this structure, so barriers and rates from that state mean little there."], "doubts": ["The barrier to getting through the layer from the gas has no estimate here, and may be what limits this step."], "run_times": ["a search for a fragment's layers with the learned potential PET-MAD (144 atoms): 2,284 s on 16 vCPUs (AMD EPYC).", "anneals by molecular dynamics, and relaxations with a learned potential, and not DFT (134 atoms): 41 s on one shared H100.", "relaxations with a learned potential, and not DFT (134 atoms): 2 s on one shared H100.", "rev-vdW-DF2 relaxation of a slab in our DFT code, 5 runs (134 atoms): 81 to 232 s each on 16 vCPUs (AMD EPYC, Intel Xeon).", "rev-vdW-DF2 single point on a slab in our DFT code, with a search for lower electronic states, 4 runs (134 to 152 atoms): 124 to 4,796 s each on 16 vCPUs (Intel Xeon).", "a search for a fragment's poses with the learned potential PET-MAD (146 atoms): 1,573 s on 16 vCPUs (AMD EPYC).", "a search for a step's saddles with the learned potential PET-MAD, 2 runs (146 to 152 atoms): 2,523 to 3,005 s each on 16 vCPUs (Intel Xeon).", "a search for a fragment's poses among spectators with the learned potential PET-MAD (152 atoms): 1,026 s on 16 vCPUs (Intel Xeon).", "rev-vdW-DF2 search for a saddle and its ends in our DFT code, with the learned potential PET-MAD choosing the steps (152 atoms): 2,014 s on 16 vCPUs (AMD EPYC).", "r²SCAN+rVV10 single point on a slab in our DFT code, with a search for lower electronic states, 2 runs (134 to 152 atoms): 298 to 319 s each on 16 vCPUs (AMD EPYC, Intel Xeon).", "optB88-vdW single point on a slab in our DFT code, with a search for lower electronic states, 2 runs (134 to 152 atoms): 73 to 77 s each on 16 vCPUs (AMD EPYC).", "RPBE single point on a slab in our DFT code, with a search for lower electronic states, 2 runs (134 to 152 atoms): 47 to 64 s each on 16 vCPUs (AMD EPYC, Intel Xeon).", "rev-vdW-DF2 force constants of an adsorbate by finite differences in our DFT code, 3 runs (152 atoms): 1,303 to 4,182 s each on 16 vCPUs (AMD EPYC, Intel Xeon)."]}